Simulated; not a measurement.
{"series": "Adatoms on Mo(110) with Sn in a quarter of its top layer", "what_changes": "the adatom", "about": "These values are gathered from the members' own records, and the series may have further members that aren't given here. A pair of members is compared in the methods that have both. The methods disagree on it if two put it in opposite orders, each by more than any stated margin, and it's otherwise too close to tell if one is within that margin. Signs are counted likewise. A percentage is null where the mean size is within the margin. Agreement between methods doesn't show that they're right.", "quantities": [{"quantity": "barrier for hopping, in the easiest direction, in eV", "methods_and_checks": ["Plane-wave PAW in the DFT code. Sites and paths were searched on a learned potential that was corrected to each member's first method, and were converged in every semilocal one, while any hybrid's values are single points. A barrier for hopping is the highest saddle on the lowest route that was found from the adatom's lowest site to a copy of it, less that site's energy. On flat faces, mostly of metals, r²SCAN+rVV10's barriers have a median error of 26% against 87 measurements, which misses our mark of 20%. No strained, capped, alloyed or partly covered metal was among them."], "members": [{"member": "Co", "r²SCAN+rVV10": 0.892, "PBEsol": 1.099, "RPBE": 0.974}, {"member": "Cu", "r²SCAN+rVV10": 0.689, "PBEsol": 0.697, "RPBE": 0.563}, {"member": "Mo", "r²SCAN+rVV10": 1.534, "PBEsol": 1.644, "RPBE": 1.51}, {"member": "Ru", "r²SCAN+rVV10": 1.251, "PBEsol": 1.281, "RPBE": 1.134}, {"member": "W", "r²SCAN+rVV10": 2.071, "PBEsol": 2.059, "RPBE": 1.943}], "agreement": {"margin": 0.02, "all methods": {"on_each_member's_sign": {"agree": 5, "disagree": 0}, "on_each_pair's_order": {"agree": 10, "disagree": 0}}, "PBEsol against r²SCAN+rVV10": {"on_each_member's_sign": {"agree": 5, "disagree": 0}, "on_each_pair's_order": {"agree": 10, "disagree": 0}, "mean_difference": 0.0686, "mean_absolute_difference_as_percent_of_the_mean_size": 5.7, "mean_absolute_difference_in_changes_between_members_as_percent_of_their_mean_size": 15.9}, "RPBE against r²SCAN+rVV10": {"on_each_member's_sign": {"agree": 5, "disagree": 0}, "on_each_pair's_order": {"agree": 10, "disagree": 0}, "mean_difference": -0.0626, "mean_absolute_difference_as_percent_of_the_mean_size": 7.4, "mean_absolute_difference_in_changes_between_members_as_percent_of_their_mean_size": 15.3}}}, {"quantity": "adsorption energy, in eV", "methods_and_checks": ["Plane-wave PAW in the DFT code. Sites and paths were searched on a learned potential that was corrected to each member's first method, and were converged in every semilocal one, while any hybrid's values are single points. An adsorption energy is from the clean slab and the free atom, and is negative where the atom binds. Against 26 measured adsorption energies of metal atoms, nearly all on metals, r²SCAN+rVV10's median error is 26% (0.53 eV; always guessing the measured median gives 15%), and it binds too strongly in 21. That misses our mark of 10%."], "members": [{"member": "Co", "r²SCAN+rVV10": -3.764, "PBEsol": -4.695, "RPBE": -3.442}, {"member": "Cu", "r²SCAN+rVV10": -3.459, "PBEsol": -3.474, "RPBE": -2.654}, {"member": "Mo", "r²SCAN+rVV10": -4.056, "PBEsol": -5.192, "RPBE": -3.978}, {"member": "Ru", "r²SCAN+rVV10": -5.307, "PBEsol": -6.355, "RPBE": -4.921}, {"member": "W", "r²SCAN+rVV10": -5.612, "PBEsol": -6.524, "RPBE": -5.27}], "agreement": {"margin": 0.02, "all methods": {"on_each_member's_sign": {"agree": 5, "disagree": 0}, "on_each_pair's_order": {"agree": 10, "disagree": 0}}, "PBEsol against r²SCAN+rVV10": {"on_each_member's_sign": {"agree": 5, "disagree": 0}, "on_each_pair's_order": {"agree": 10, "disagree": 0}, "mean_difference": -0.808, "mean_absolute_difference_as_percent_of_the_mean_size": 18.2, "mean_absolute_difference_in_changes_between_members_as_percent_of_their_mean_size": 40.7}, "RPBE against r²SCAN+rVV10": {"on_each_member's_sign": {"agree": 5, "disagree": 0}, "on_each_pair's_order": {"agree": 10, "disagree": 0}, "mean_difference": 0.387, "mean_absolute_difference_as_percent_of_the_mean_size": 8.7, "mean_absolute_difference_in_changes_between_members_as_percent_of_their_mean_size": 26.0}}}, {"quantity": "barrier for exchange with a surface atom, in eV", "methods_and_checks": ["Plane-wave PAW in the DFT code. Sites and paths were searched on a learned potential that was corrected to each member's first method, and were converged in every semilocal one, while any hybrid's values are single points. In an exchange the adatom takes a surface atom's place, and that atom becomes the adatom. On flat faces, mostly of metals, r²SCAN+rVV10's barriers have a median error of 26% against 87 measurements, which misses our mark of 20%. No strained, capped, alloyed or partly covered metal was among them."], "members": [{"member": "Mo", "r²SCAN+rVV10": 2.107, "PBEsol": 2.106, "RPBE": 1.857}, {"member": "Ru", "r²SCAN+rVV10": 0.845, "PBEsol": 0.817, "RPBE": 0.753}, {"member": "W", "r²SCAN+rVV10": 2.143, "PBEsol": 2.16, "RPBE": 1.895}], "agreement": {"margin": 0.02, "all methods": {"on_each_member's_sign": {"agree": 3, "disagree": 0}, "on_each_pair's_order": {"agree": 3, "disagree": 0}}, "PBEsol against r²SCAN+rVV10": {"on_each_member's_sign": {"agree": 3, "disagree": 0}, "on_each_pair's_order": {"agree": 3, "disagree": 0}, "mean_difference": -0.004, "mean_absolute_difference_as_percent_of_the_mean_size": 0.9, "mean_absolute_difference_in_changes_between_members_as_percent_of_their_mean_size": 3.5}, "RPBE against r²SCAN+rVV10": {"on_each_member's_sign": {"agree": 3, "disagree": 0}, "on_each_pair's_order": {"agree": 3, "disagree": 0}, "mean_difference": -0.197, "mean_absolute_difference_as_percent_of_the_mean_size": 11.6, "mean_absolute_difference_in_changes_between_members_as_percent_of_their_mean_size": 12.2}}}]}